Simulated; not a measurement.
{"formula": "Ni7SiAs2P2", "space_group": "I4/mmm", "property": "Bader charges", "method": {"name": "r²SCAN, with Bader's analysis of the density", "program": "our DFT code", "known_error": "In our tests on over 100 crystals, our DFT code's and VASP's mean charges of an element differed by 0.01 e in the median, and by about 0.3 e at most, in perchlorates, where our DFT code's match a calculation with all the electrons."}, "notes": ["Sites are numbered by element in the order of the structure's list, and are given only where an element's atoms differ by 0.05 e or more.", "A Bader charge is not an oxidation state: in a salt it's usually smaller, and in an alloy it also counts how the atoms share the space.", "Our own script averages the atoms' charges, and gives any maximum of the density on a bond between two like atoms of a non-metal or metalloid to those atoms.", "Electrons between the atoms, as in an electride, count as an atom's unless the density has a maximum there."], "structure": {"cell": {"a": 3.442, "c": 26.825}, "sites": [["Ni", "2a", 0, 0, 0], ["Ni", "4e", 0, 0, 0.1976], ["Ni", "8g", 0, 0.5, 0.0659], ["Si", "2b", 0, 0, 0.5], ["As", "4e", 0, 0, 0.2863], ["P", "4e", 0, 0, 0.1162]], "relaxed_in": "r²SCAN", "starting_structure": "a calculated one from the Alexandria database"}, "values": {"mean_charges_e": {"Ni": 0.01, "Si": 0.43, "As": -0.07, "P": -0.19}, "charges_of_unlike_sites_e": {"Ni1": -0.19, "Ni2": 0.14, "Ni3": 0.0}, "mean_basin_volumes_Å3": {"Ni": 11.0, "Si": 10.8, "As": 18.4, "P": 17.1}}, "ground_state": {"method": "r²SCAN", "program": "our DFT code", "energy_above_hull_meV_per_atom": 91, "magnetic_order": "none"}, "run_times": {"this_property": ["Our DFT code, r²SCAN single point with Bader charges (12 atoms, 675 k-points): 94 s on 4 vCPUs (Intel Xeon)."]}}